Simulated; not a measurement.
{"title": "Selective deposition: Ru(C₆H₆)(chd) [(benzene)(1,3-cyclohexadiene)ruthenium] on a layer of the inhibitor aniline on bare Cu(111)", "layer": {"each_molecule_binds_by": "aniline → C₆H₆N* + ½ H₂", "molecules_in_the_full_cell": 8, "molecules_per_nm2": 5.4, "note": "The layer is taken as given here, whether or not it would form and last at a process's temperature."}, "notation": "A star marks what is bound to the surface, and an inhibitor's group is written as its formula in square brackets.", "series": [{"series": "Selective deposition: Ru(C₆H₆)(chd) [(benzene)(1,3-cyclohexadiene)ruthenium] on a layer of aniline on each surface", "what_changes": "the surface"}, {"series": "Selective deposition: each precursor on a layer of aniline on bare Cu(111)", "what_changes": "the precursor"}, {"series": "Selective deposition: Ru(C₆H₆)(chd) [(benzene)(1,3-cyclohexadiene)ruthenium] on a layer of each inhibitor on bare Cu(111)", "what_changes": "the inhibitor"}], "method": {"slab": "The slab was cut from the bulk crystal, with 4 atomic layers. The lowest 2 are held at the bulk's places. Its pattern was then repeated in a wider cell. Learned potentials proposed the layer's packing. For this record DFT relaxed all but the 54 held atoms of the slab's 212 (Cu₁₀₈C₄₈H₄₈N₈), in a periodic cell of 13.08 by 13.08 Å at 120° (1.48 nm²) that is 32.5 Å high. Those atoms and that height are the full layer's.", "dft": "Plane-wave PAW DFT, with a cutoff of 510 eV (around which the plane waves fade out), a 2×2 mesh of k-points shifted from Γ by 0.5 and 0.5 of a step, Gaussian smearing of 0.2 eV and a dipole correction. Each gas is one molecule in a box, at the same cutoff. Structures were converged on r²SCAN+rVV10's own forces, to 0.05 eV/Å, or at worst 0.1, unless a doubt says otherwise, by our optimiser, in which a learned potential only chooses the next point. Each energy is then a single point with a search for lower electronic states, magnetic ones included. The values in optB88-vdW and rev-vdW-DF2 are such single points on r²SCAN+rVV10's structures, and not those methods' own minima or saddles.", "search": "The structures were proposed by the potential PET-MAD (PET-MAD-S 1.6, learned from r²SCAN without spin), with D3(BJ) added. For binding, the whole precursor was dropped on the layer from up to 24 starts, and the lowest were briefly annealed with the layer. A reaction's own start counts as bound too, unless the potential's way in to it has a hump that would hinder it. A lower start behind such a hump is noted, or listed as a reaction if it binds by over 1.8 eV. Each search's energies count from the lowest, in DFT, of a few forms of the layer alone, among them any lower one that it had itself made. These reactions were searched, unless a note says otherwise: the sort that is fastest on the clean face and up to two others, at the roomiest places that the layer leaves, and the likeliest of a few sorts of attack on the inhibitor. For each, the precursor was lowered into the layer from up to 24 starts, held with its bonds half made, and annealed. The lowest structures were climbed to saddles, or scanned along those bonds. Where the top was low, the precursor was also drawn back out by stages, to look for a higher point on its way in. DFT then converged the best path's top and its products, but didn't follow the path between them. A saddle has a negative curvature in DFT along the reacting bonds, and may have soft unstable motions besides. Where none was reached, the top is a structure that springs held, without the springs' energy, which can lie above or below the true saddle. Where the way in has a top too, the values are for the one whose free energy at 500 K is estimated to be higher, and each rate takes whichever is higher by its own method and temperature. A second learned potential also annealed some of the best structures, and its structure is used where DFT found that clearly lower. A lower pose or path, or another reaction altogether, may exist.", "states": "All of these are r²SCAN+rVV10's, unless a key names another method. An atom's number is its place in the cell, and a bonded neighbour is any atom within about 1.3 times the sum of the covalent radii, which at a saddle can be a mere contact. Energies count from the surface before the step, with any arriving gas far away. Atoms' moments are Hirshfeld's. The dipole is the whole cell's, and is positive where its positive end is on top. The room above a site is the mean distance to the inhibitors' nearest heavy atom from points 1.5, 3 and 4.5 Å above it, each counted up to 6 Å. Positions are those of the precursor and the atoms that hold it, with the vacuum along +z.", "rates": "Rates are by transition-state theory, from each named method's energies on r²SCAN+rVV10's structures, with a value for each temperature. The spread is the range of the methods' logarithms. rev-vdW-DF2 and optB88-vdW are close kin, so their agreement shows little. Gases are ideal, with their translation, rigid rotation, symmetry number and spin. Estimated vibrations come from a rule of ours, which turns a gas's rigid motions into soft vibrations and is fitted to calculated ones, so their prefactors are only typical ones. On 919 calculated states, most of them outside that fit, it misses the free energy's thermal part by 12% on average (about 13-fold in a rate at 280 °C), and by far more with bulky ligands, so it's shifted to match a like calculated state where there is one. For a bulky precursor that is bonded or reacting on an insulator's layer, that shift instead comes from fits of ours to how tightly its structure is held, made on about 4,000 calculated states. With each face left out in turn, they miss those states' thermal part by 5% on average (about threefold in a rate at 250 °C). They're less sure in the most crowded states, and at a top that is no saddle. On a conductor's layer the same fits are used, and are less sure, since they were made on insulators. They're corrected there by half of their mean miss on the clean face, for that precursor or else for others. Every site is taken to cover 0.2 nm², to match the calculated one, to ignore its neighbours and to trap each molecule that strikes it while it's empty. Desorption follows from that by detailed balance. “At once” marks a constant over kT/h, about 10¹³ s⁻¹, where this theory fails and no spread is given. A reaction's rate is how fast an unreacted site is converted for good, if that were its only reaction. A product can fall back until its by-product leaves, or until a further step uses it up, which is assumed to take a second. Only the time that a site spends unreacted is counted, so a rate can exceed that step's. An H atom that splits off an arriving molecule on a metal is assumed not to return. The rate includes the wait for a molecule, so it can't exceed the collisions, and methods that all reach that limit may still differ on the barrier. Tunnelling, other conformers and a weakly bound molecule's free gliding are left out, so the spread isn't the whole error. These are single steps on an ideal face, and not rates of growth."}, "known_errors": ["This method's transition states missed our check against measurements: r²SCAN+rVV10 put 18 of 19, mostly of small molecules on silicon and metals, lower against the gas than experiments do, and was off by 0.38 eV on average (76% of their mean size, or 3.7 decades in a rate at 250 °C), and rev-vdW-DF2 by 0.30 eV (59%). A second check judged r²SCAN+rVV10's mean errors by pass marks that we fixed beforehand. Its measurements are mostly of small molecules, and its desorptions mostly of weakly bound ones, near 200 K. The 55 free-energy barriers to desorption from metals were 22% off, mostly too high, which passes, but is no better than guessing one value for all (rev-vdW-DF2 was 30% off, mostly too low, and misses). Without Au and Ag r²SCAN+rVV10's error is 32%, which would miss. The 31 on bare oxides and graphite were 18% off, which passes (rev-vdW-DF2 was 29% off, and misses). The 20 prefactors of desorption were 1.5 decades off, mostly too high, which only just passes, but is no better than guessing one value for all. The 16 free-energy barriers to a first reaction on metals were 26% off, mostly too low, which misses (rev-vdW-DF2 was 26% off, mostly too low, and misses). The 14 free-energy barriers to a layer's decomposition on metals were 51% off, mostly too high, which misses, and is no better than guessing one value for all (rev-vdW-DF2 was 50% off, and misses). The worst was four times too high, in a perfect layer that left its fragments no free site, and 3 more layers gave no value. The 10 chances that a precursor reacts at a collision were 4.2 decades off, too high in 8, which misses, and is no better than guessing one value for all (rev-vdW-DF2 was 4.0 decades off, too high in 8, and misses). About half of those references are our estimates from the dose that saturates a face, whereas the calculation is for its best site. The 12 chances that H₂ or CH₄ reacts at a collision with a metal were 1.6 decades off, too high in 12, which passes (rev-vdW-DF2 was 1.0 decades off, too high in 10, and passes). The 43 full layers' densities were 27% off, which misses. On metals the outcome was right for 42 of 43 molecules that react on heating, and 18 of 27 that leave whole, which misses. Another 5 of its slowest cases hadn't ended. No rate was checked for a precursor of Mo, Ru or Hf, on a native oxide, or for any precursor on a layer.", "The layer is one packing in a small periodic cell, on an ideal slab, and a missing molecule repeats in every cell. A real layer has a range of gaps, and boundaries and dirt, and can spread aside to make room. A co-reactant can also change it, as by hydrolysing a silane's remaining ligands. So these numbers don't say whether a real film grows. No barrier in a layer has been checked against a measurement.", "Forty cases on layers were searched again, from another seed and with twice the effort. In r²SCAN+rVV10, 76 bound states moved by 0.06 eV on average (5% of the binding), and three were lower by 0.2 to 0.9 eV. 126 reactions' tops moved by 0.15 eV (13% of their mean distance from the gas's level): 12 were lower by 0.2 to 1.3 eV, and 14 higher by 0.2 to 1.0. So the fastest rate at 250 °C moved over a hundredfold on 17 of 75 faces. Both searches share their potentials and their rules for sites, and can miss the same path.", "Outside the rates, energies are electronic ones, extrapolated to no smearing, with no zero-point, thermal or entropy terms and no spin–orbit coupling. They hold for this slab and coverage, and the slab's size wasn't varied for this case.", "These are calculated steps on ideal slabs, and no forecast of whether or where a film grows, even where the methods agree. A rule that we built on such steps called 22 of 50 published cases of selective deposition rightly (44%), where always saying “no selectivity” gets 25."], "on_the_full_layer": {"the_layer_alone": {"room_above_the_roomiest_site_Å": 1.9, "work_function_eV": 3.88, "dipole_e_Å": 0.87}, "binding": {"value": {"quantity": "adsorption energy of the whole precursor, which is negative where it binds", "eV": {"r²SCAN+rVV10": -0.48, "optB88-vdW": -0.61, "rev-vdW-DF2": -0.42}, "agreement": "The slab's 3 methods with dispersion agree on the sign, and span 0.19 eV, or 40% of r²SCAN+rVV10's value."}, "held_by": "no bond or hydrogen bond, going by distances", "shortest_distances_Å": {"its H to an inhibitor's H": 2.24}, "height_of_its_Ru_above_the_undisturbed_layer's_highest_heavy_atom_Å": 3.9, "bader_charge_of_the_bound_molecule_e": 0.0}, "reactions": [{"sort": "scission of one of its C–H bonds", "equation": "Ru(C₆H₆)(chd) → C₁₂H₁₃Ru* + H*, by C–H scission"}], "not_searched": ["No attack on the inhibitor was searched, since none of the usual sorts suits it and this precursor.", "The clean face's reaction Ru(C₆H₆)(chd) → Ru(chd)* + C₆H₆* wasn't searched here."], "rates": {"celsius": [150, 250, 350], "gas_pressure_Pa": 10, "log10_collisions_with_a_site_per_second": [4.2, 4.2, 4.1], "the_whole_molecule": {"vibrations": "estimated", "entropy_of_adsorption_J_per_mol_K_at_250_C_and_1_bar": -191, "desorption": {"log10_rate_constant_per_second": {"r²SCAN+rVV10": ["at once", "at once", "at once"], "rev-vdW-DF2": ["at once", "at once", "at once"], "optB88-vdW": [11.9, "at once", "at once"]}}, "log10_share_of_sites_taken_if_it_did_not_react": {"r²SCAN+rVV10": [-9.3, -10.2, -10.8], "rev-vdW-DF2": [-10.0, -10.8, -11.3], "optB88-vdW": [-7.7, -8.9, -9.7], "spread": [2.3, 1.9, 1.6]}}, "reactions": [{"equation": "Ru(C₆H₆)(chd) → C₁₂H₁₃Ru* + H*, by C–H scission"}]}}, "on_the_layer_with_one_molecule_missing": {"the_layer_alone": {"room_above_the_roomiest_site_Å": 2.7, "work_function_eV": 3.91, "dipole_e_Å": 0.85}, "binding": {"value": {"quantity": "adsorption energy of the whole precursor, which is negative where it binds", "eV": {"r²SCAN+rVV10": -0.69, "optB88-vdW": -0.84, "rev-vdW-DF2": -0.59}, "agreement": "The slab's 3 methods with dispersion agree on the sign, and span 0.25 eV, or 36% of r²SCAN+rVV10's value."}, "held_by": "no bond or hydrogen bond, going by distances", "shortest_distances_Å": {"its H to an inhibitor's C": 2.65}, "height_of_its_Ru_above_the_undisturbed_layer's_highest_heavy_atom_Å": 3.3, "bader_charge_of_the_bound_molecule_e": 0.01}, "reactions": [{"sort": "scission of one of its C–H bonds", "equation": "Ru(C₆H₆)(chd) → C₁₂H₁₃Ru* + H*, by C–H scission", "outcome": "DFT converged a saddle.", "doubts": ["Its way in between the inhibitors wasn't followed all the way from the gas, and may have a higher point.", "Some of these results are doubtful; see the notes after them."], "values": [{"quantity": "energy of the saddle, from the layer and the gas apart", "eV": {"r²SCAN+rVV10": 3.17, "optB88-vdW": 2.77, "rev-vdW-DF2": 3.21}, "agreement": "The slab's 3 methods with dispersion agree on the sign, and span 0.44 eV, or 14% of r²SCAN+rVV10's value."}, {"quantity": "barrier, from the bound precursor to the saddle", "eV": {"r²SCAN+rVV10": 3.86, "optB88-vdW": 3.6, "rev-vdW-DF2": 3.8}, "agreement": "The slab's 3 methods with dispersion span 0.26 eV, or 7% of r²SCAN+rVV10's value."}, {"quantity": "that top less the same reaction's on the clean face, each from its own reactants apart, in its own cell and at its own best site, which needn't be the same one", "eV": {"r²SCAN+rVV10": 3.19, "optB88-vdW": 2.54, "rev-vdW-DF2": 2.9}, "agreement": "The slab's 3 methods with dispersion agree on the sign, and span 0.65 eV, or 20% of r²SCAN+rVV10's value."}, {"quantity": "reaction energy with all the products on the surface, from the layer and the gas apart", "eV": {"r²SCAN+rVV10": 2.61, "optB88-vdW": 2.27, "rev-vdW-DF2": 2.67}, "agreement": "The slab's 3 methods with dispersion agree on the sign, and span 0.40 eV, or 15% of r²SCAN+rVV10's value."}], "states": [{"state": "the reaction's top", "energy_eV": 3.17, "lengths_Å": {"C201–H207": 1.94, "H207–Cu103": 1.54, "C201–Cu103": 1.89}, "height_of_its_Ru_above_the_undisturbed_layer's_highest_heavy_atom_Å": 1.3, "bonded_neighbours_Å": {"Cu103": "H207 1.54, C201 1.89, Cu83 2.38, Cu98 2.40, Cu94 2.44", "C201": "C206 1.40, C202 1.40, Cu103 1.89", "H207": "Cu103 1.54, Cu83 1.85"}, "bader_charges_e": {"Cu103": 0.33, "C201": -0.23, "H207": -0.08}, "work_function_eV": 3.67, "dipole_e_Å": 1.05}, {"state": "the products on the surface", "energy_eV": 2.61, "lengths_Å": {"C201–H207": 3.47, "H207–Cu103": 1.68, "C201–Cu103": 1.94}, "height_of_its_Ru_above_the_undisturbed_layer's_highest_heavy_atom_Å": 1.4, "bonded_neighbours_Å": {"Cu103": "H207 1.68, C201 1.94, Cu83 2.50, Cu82 2.74", "C201": "C202 1.42, C206 1.42, Cu103 1.94", "H207": "Cu103 1.68, Cu82 1.73, Cu83 1.78, Cu84 1.83"}, "bader_charges_e": {"Cu103": 0.36, "C201": -0.24, "H207": -0.31}, "moments_muB": {"cell": 0.43, "Cu103": 0.01, "C201": 0.03, "H207": 0.0}, "work_function_eV": 3.66, "dipole_e_Å": 1.05}], "positions_Å": {"the reaction's top": "Cu83 11.64 2.52 12.19; Cu94 9.44 3.72 12.09; Cu98 9.42 1.24 12.09; Cu103 10.15 2.43 14.05; Ru200 12.38 3.77 18.84; C201 10.86 2.57 15.79; C202 10.44 3.74 16.45; C203 10.26 3.74 17.84; C204 10.61 2.60 18.63; C205 11.39 1.61 17.96; C206 11.49 1.59 16.57; H207 11.67 2.66 14.03; H208 10.11 4.61 15.90; H209 9.70 4.55 18.28; H210 10.13 2.40 19.58; H211 11.78 0.76 18.52; H212 12.02 0.76 16.10; C213 11.92 2.76 21.65; C214 11.03 4.01 21.55; C215 11.49 4.89 20.40; C216 12.88 5.21 20.28; C217 13.74 4.08 20.43; C218 13.03 2.84 20.63; H219 12.35 2.65 22.65; H220 11.34 1.85 21.47; H221 9.98 3.72 21.39; H222 11.04 4.58 22.48; H223 10.79 5.67 20.11; H224 13.26 6.19 20.02; H225 14.81 4.14 20.26; H226 13.62 1.93 20.51"}, "notes_on_the_results": {"doubts": ["Its saddle wasn't followed down to the reactants and the products.", "The search drew one of the face's own Cu atoms 2.4 Å up in the products, and the energies include that. No barrier to that was calculated."]}}], "not_searched": ["No attack on the inhibitor was searched, since none of the usual sorts suits it and this precursor.", "The clean face's reaction Ru(C₆H₆)(chd) → Ru(chd)* + C₆H₆* wasn't searched here."], "rates": {"celsius": [150, 250, 350], "gas_pressure_Pa": 10, "log10_collisions_with_a_site_per_second": [4.2, 4.2, 4.1], "the_whole_molecule": {"vibrations": "estimated", "entropy_of_adsorption_J_per_mol_K_at_250_C_and_1_bar": -191, "desorption": {"log10_prefactor_per_second_at_250_C": 17.9, "arrhenius_activation_energy_eV_at_250_C": {"r²SCAN+rVV10": 0.57, "optB88-vdW": 0.72}, "log10_rate_constant_per_second": {"r²SCAN+rVV10": [11.1, 12.4, "at once"], "rev-vdW-DF2": [12.2, "at once", "at once"], "optB88-vdW": [9.3, 11.0, 12.1], "spread": [2.9, null, null]}}, "log10_share_of_sites_taken_if_it_did_not_react": {"r²SCAN+rVV10": [-6.9, -8.2, -9.2], "rev-vdW-DF2": [-8.0, -9.1, -9.9], "optB88-vdW": [-5.1, -6.8, -7.9], "spread": [2.9, 2.3, 2.0]}}, "reactions": [{"equation": "Ru(C₆H₆)(chd) → C₁₂H₁₃Ru* + H*, by C–H scission", "note": "By r²SCAN+rVV10 at 150 °C its H could return within a second, so its rate holds only if that H is carried off.", "vibrations": "estimated", "over_its_transition_state_from_the_bound_molecule": {"log10_prefactor_per_second_at_250_C": 12.0, "arrhenius_activation_energy_eV_at_250_C": {"r²SCAN+rVV10": 3.7, "rev-vdW-DF2": 3.64, "optB88-vdW": 3.44}, "log10_rate_constant_per_second": {"r²SCAN+rVV10": [-32.0, -23.6, -17.9], "rev-vdW-DF2": [-31.3, -23.0, -17.4], "optB88-vdW": [-29.0, -21.1, -15.8], "spread": [3.0, 2.5, 2.1]}}, "log10_reverse_rate_constant_per_second": {"r²SCAN+rVV10": [6.8, 8.0, 8.8], "rev-vdW-DF2": [7.2, 8.3, 9.1], "optB88-vdW": [7.6, 8.6, 9.4], "spread": [0.8, 0.6, 0.6]}, "log10_chance_that_a_colliding_molecule_reacts_before_it_leaves": {"r²SCAN+rVV10": [-43.1, -36.0, -31.1], "rev-vdW-DF2": [-43.5, -36.3, -31.4], "optB88-vdW": [-38.3, -32.1, -27.9], "spread": [5.2, 4.2, 3.5]}, "log10_rate_per_site_per_second": {"r²SCAN+rVV10": [-38.9, -31.8, -27.0], "rev-vdW-DF2": [-39.3, -32.2, -27.3], "optB88-vdW": [-34.1, -27.9, -23.7], "spread": [5.2, 4.3, 3.6]}}]}}, "run_times": ["annealing of the layer with the learned potential PET-MAD and D3(BJ), 2 runs (199 to 212 atoms): 478 to 1,169 s each on 16 vCPUs (AMD EPYC, Intel Xeon).", "search for the precursor's poses on the layer with the learned potential PET-MAD and D3(BJ), 2 runs (226 to 239 atoms): 1,514 to 1,604 s each on 16 vCPUs (AMD EPYC).", "search for the precursor's reaction in the layer with the learned potential PET-MAD and D3(BJ), 2 runs (226 to 239 atoms): 3,059 to 3,706 s each on 16 vCPUs (AMD EPYC).", "r²SCAN+rVV10 relaxation of a molecule in the DFT code, with the learned potential PET-MAD choosing the steps (27 atoms): 37 s on 16 vCPUs (AMD EPYC).", "r²SCAN+rVV10 single point of a molecule in the DFT code, with a search for lower electronic states (27 atoms): 48 s on 16 vCPUs (AMD EPYC).", "r²SCAN+rVV10 relaxation, with the learned potential PET-MAD choosing the steps, 10 runs (199 to 239 atoms): 128 to 1,373 s each on 16 vCPUs (AMD EPYC, Intel Xeon).", "anneals by molecular dynamics, and relaxations with a learned potential, and not DFT, 4 runs (226 to 239 atoms): 74 to 139 s each on one shared H100.", "r²SCAN+rVV10 single point, with a search for lower electronic states, 6 runs (199 to 239 atoms): 1,555 to 3,169 s each on 16 vCPUs (AMD EPYC, Intel Xeon).", "r²SCAN+rVV10 held relaxation, with the learned potential PET-MAD choosing the steps (239 atoms): 933 s on 16 vCPUs (Intel Xeon).", "a run of the DFT code that needed more memory, 2 runs (239 atoms): 2,469 to 3,057 s each on 16 vCPUs (Intel Xeon).", "r²SCAN+rVV10 single point, with a search for lower electronic states (239 atoms): 1,372 s on 32 vCPUs (Intel Xeon).", "rev-vdW-DF2 single point, with a search for lower electronic states, 6 runs (199 to 239 atoms): 797 to 5,869 s each on 16 vCPUs (AMD EPYC, Intel Xeon).", "optB88-vdW single point, with a search for lower electronic states, 5 runs (199 to 239 atoms): 912 to 3,119 s each on 16 vCPUs (AMD EPYC, Intel Xeon).", "rev-vdW-DF2 single point of a molecule in the DFT code, with a search for lower electronic states (27 atoms): 34 s on 16 vCPUs (AMD EPYC).", "optB88-vdW single point of a molecule in the DFT code, with a search for lower electronic states (27 atoms): 21 s on 16 vCPUs (AMD EPYC).", "optB88-vdW single point, with a search for lower electronic states, 2 runs (226 to 239 atoms): 445 to 510 s each on 32 vCPUs (AMD EPYC).", "r²SCAN+rVV10 search for a saddle in the DFT code, with the learned potential PET-MAD choosing the steps, 2 runs (226 atoms): 1,220 to 3,025 s each on 16 vCPUs (AMD EPYC, Intel Xeon).", "rev-vdW-DF2 single point, with a search for lower electronic states (226 atoms): 595 s on 32 vCPUs (AMD EPYC)."]}